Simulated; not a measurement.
{"formula": "InCr(BO3)2", "space_group": "R-3", "property": "Bader charges", "method": {"name": "r²SCAN+U (U = 1 eV on Cr), with Bader's analysis of the density", "program": "our DFT code", "known_error": "In our tests on over 100 crystals, our DFT code's and VASP's mean charges of an element differed by 0.01 e in the median, and by about 0.3 e at most, in perchlorates, where our DFT code's match a calculation with all the electrons."}, "notes": ["A Bader charge is not an oxidation state: in a salt it's usually smaller, and in an alloy it also counts how the atoms share the space.", "Our own script averages the atoms' charges, and gives any maximum of the density on a bond between two like atoms of a non-metal or metalloid to those atoms.", "The remaining notes are on the crystal's structure and ground state.", "In our tests on oxides, the gap in r²SCAN with a U missed measured ones by 0.5 eV on average, and was about as often too wide as too narrow.", "r²SCAN+U can choose the wrong magnetic order, or give one to a crystal that really has none."], "caution": "The crystal's structure or ground state is in some doubt; see the notes after the results.", "structure": {"cell": {"a": 4.711, "c": 14.91}, "sites": [["In", "3a", 0, 0, 0], ["Cr", "3b", 0, 0, 0.5], ["B", "6c", 0, 0, 0.2443], ["O", "18f", 0.0196, 0.3012, 0.2458]], "relaxed_in": "r²SCAN+U (U = 1 eV on Cr)", "starting_structure": "a calculated one, made by putting other elements into a structure from the Materials Project or the Crystallography Open Database and relaxing it with the learned potential PET-OMat"}, "values": {"mean_charges_e": {"In": 2.06, "Cr": 1.96, "B": 2.42, "O": -1.48}, "mean_basin_volumes_Å3": {"In": 11.3, "Cr": 7.7, "B": 1.5, "O": 12.3}}, "ground_state": {"method": "r²SCAN+U", "program": "our DFT code", "energy_above_hull_meV_per_atom": 0, "magnetic_order": "ferromagnetic", "kind_of_order_is_decided_in_this_method": false}, "notes_on_the_results": {"notes": ["The remaining notes are on the crystal's structure and ground state.", "The magnetic order is undecided, since the lowest states are too close to rank with confidence.", "The gap depends on the order: in r²SCAN+U and on the same k-points, another state, with opposed spins and no net moment, has a gap that is 0.18 eV wider."]}, "run_times": {"this_property": ["Our DFT code, r²SCAN+U single point with Bader charges (10 atoms, 8×8×8 k-mesh, spin-polarised): 16 s on 16 vCPUs (AMD EPYC)."]}}